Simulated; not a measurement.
{"formula": "Cu3VS4", "space_group": "P-43m", "property": "point defect", "of": {"defect": "Fe on Cu's site"}, "method": {"name": "HSE06 supercell at one k-point, with the atoms held where r²SCAN left them after a search in PBEsol, and corrected for its size", "program": "VASP 6.6.1, with our DFT code for the band gap and the permittivities, and pydefect 0.10.1 for the correction", "known_error": "Twelve levels of V to Ni in five semiconductors, none an oxide or halide, lay 0.2 eV too near the valence band on average and up to 0.75."}, "notes": ["Only the nearest neighbours are listed, so longer bonds may be left out.", "The remaining notes are on the crystal's structure and ground state.", "r²SCAN puts Cu's and Ag's filled d levels too high, so such a compound's gap is typically 0.6 to 1.1 eV too narrow, and can close."], "caution": "Some of these results are doubtful; see the notes after them.", "values": {"host_band_gap_eV": 2.04, "stable_charges": null, "transition_levels": [{"charges": "+1/0", "above_valence_band_eV": null, "below_conduction_band_eV": null}, {"charges": "0/-1", "above_valence_band_eV": null, "below_conduction_band_eV": null}]}, "structure": {"cell": {"a": 5.375}, "sites": [["Cu", "3c", 0, 0.5, 0.5], ["V", "1b", 0.5, 0.5, 0.5], ["S", "4e", 0.2632, 0.2632, 0.2632]], "relaxed_in": "r²SCAN", "starting_structure": "a measured one from the Crystallography Open Database"}, "ground_state": {"method": "r²SCAN", "program": "our DFT code", "energy_above_hull_meV_per_atom": 0, "magnetic_order": "none"}, "notes_on_the_results": {"notes": ["Charges from +3 to −1 were calculated, in a supercell of 64 atoms whose images lie 10.8 Å apart. There, at one mean-value k-point, away from Γ, VASP relaxed 23 defect structures with PBEsol, and then, with r²SCAN, the best at each charge that the defect held. A relaxation stops, often at its first step in the second functional, once it is predicted to gain under 4 meV more in the first or 8 meV in the second, and that gain is counted. One that runs out of steps may have up to 50 meV left. The size correction (after Kumagai and Oba) uses a static permittivity of 7.2.", "VASP then ran HSE06 on three of the defect's structures and on the perfect cell, with the atoms held. Those are the states that were stable in r²SCAN or might become so, and the hybrid hasn't tested any other charge. The valence-band top is the perfect cell's highest level, moved by r²SCAN's step from its k-point to the true top, and the gap of 2.0 eV is HSE06's by our DFT code.", "As the Fermi level rises through the gap, the defect's charge seems to go from +1 to 0, then −1. (+1/0) isn't settled, and came out 0.10 eV above the valence-band top and 1.94 eV below the conduction-band bottom. (0/−1) isn't settled, and came out 1.68 eV above the valence-band top and 0.36 eV below the conduction-band bottom.", "Counting from the valence-band top, the study from r²SCAN's energies, in the same gap, has (+1/0) at 0.27 eV; (0/−1) at 1.87 eV.", "At a charge of +1, with four unpaired electrons and 92% of the atoms' spin on one Fe, it has 4 S at 2.30 Å and 2 V at 2.72 Å, where Cu had 4 S at 2.29 Å and 2 V at 2.69 Å. At a charge of 0, with three unpaired electrons and 71% of the atoms' spin on one Fe, it has 4 S at 2.29 Å and 2 V at 2.70 Å, where Cu had 4 S at 2.29 Å and 2 V at 2.69 Å. At a charge of −1, with two unpaired electrons and 62% of the atoms' spin on one Fe, it has 4 S at 2.28 Å and 2 V at 2.69 Å, where Cu had 4 S at 2.29 Å and 2 V at 2.69 Å.", "Where Fe has a partly filled d or f shell, its levels are less sure, since its structures and spins are r²SCAN's, and a hybrid too can misplace such a shell. At a charge of −1 the host's own atoms have taken moments in the hybrid, which the runs without spin lack. That can make it far too stable, so these levels and energies can't be trusted."]}, "run_times": {"this_property": ["Our DFT code, r²SCAN single point (8 atoms, 54 k-points): 7 s on 4 vCPUs (AMD EPYC).", "Our DFT code, HSE06 single point with band energies (8 atoms, 5×5×5 k-mesh, bands at 4 k-points): 64 s on 16 vCPUs (AMD EPYC).", "Our DFT code, r²SCAN single point with band energies (8 atoms, 128 k-points, bands at 4 k-points): 7 s on 4 vCPUs (AMD EPYC).", "Our DFT code, r²SCAN DFPT Γ-point phonons, permittivity and Born charges with their ground state (8 atoms, 5×5×5 k-mesh, further k-points of its own for the field's response): 19 s on 16 vCPUs (AMD EPYC).", "pydefect, finite-size charge corrections, 24 runs: 2 to 5 s each on 4 vCPUs, summing to 66 s.", "Its runs, timed or not, include those on the perfect crystal, and the semilocal search for the defect's structures."]}}